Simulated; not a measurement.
{"formula": "Ca4Bi2O", "space_group": "I4/mmm", "property": "point defect", "of": {"defect": "interstitial H"}, "method": {"name": "r²SCAN+rVV10 supercell at one k-point, searched from several starting structures in PBEsol, corrected for its size, and set against HSE06's band edges", "program": "VASP 6.6.1, with our DFT code for the band edges and the permittivity, and pydefect 0.10.1 for the correction", "known_error": "Hydrogen's levels were 0.07 eV from measured ones on average in eight semiconductors; formation energies were 0.5 eV off for Schottky and Frenkel pairs, nearly all in halides, and a like calculation of neutral oxygen vacancies was 0.8 eV off."}, "notes": ["Charges from +1 to −1 were calculated, in a supercell of 49 atoms whose images lie 10.5 Å apart. There, at one mean-value k-point, away from Γ, VASP relaxed eleven defect structures with PBEsol, and then, with r²SCAN+rVV10, the best at each charge that the defect held. A relaxation stops, often at its first step in the second functional, once it is predicted to gain under 4 meV more in the first or 8 meV in the second, and that gain is counted. One that runs out of steps may have up to 50 meV left. The size correction (after Kumagai and Oba) uses a static permittivity of 18 to 44 by axis.", "H₂ is taken as no richer than at 1000 K and 1 bar, and all else is at 0 K. Steam and hydrogen's other gaseous compounds are counted only as solids at 0 K, so in a crystal that hydrogen reduces easily the true formation energy is higher.", "Only its likeliest places were calculated, so a lower one may have been missed. Only the nearest neighbours are listed, so longer bonds may be left out.", "The remaining notes are on the crystal's structure and ground state.", "Without spin–orbit coupling, the gap in r²SCAN+rVV10 of a compound of Pb, Bi or Po can be far wider than the real one, as it is in PbTe and Bi₂Te₃.", "With spin–orbit coupling a gap in r²SCAN+rVV10 is usually too narrow, so it needn't be nearer the real one than the gap without."], "caution": "Some of these results are doubtful; see the notes after them.", "values": {"host_band_gap_eV": 1.43, "stable_charges": [1, -1], "transition_levels": [{"charges": "+1/-1", "above_valence_band_eV": 0.29, "below_conduction_band_eV": 1.14}], "formation_energy_with_fermi_level_at_valence_band_top_eV": {"+1": 1.39, "-1": 1.97}, "formation_energy_with_fermi_level_in_mid_gap_eV": 1.26, "growth_for_these_energies": {"favours_the_defect": "most", "chemical_potentials_from_elements_at_0_K_eV": {"H": -0.71}, "in_equilibrium_with": ["H₂ gas at 1000 K and 1 bar"]}}, "structure": {"cell": {"a": 4.715, "c": 16.432}, "sites": [["Ca", "4c", 0, 0.5, 0], ["Ca", "4e", 0, 0, 0.1632], ["Bi", "4e", 0, 0, 0.3594], ["O", "2a", 0, 0, 0]], "relaxed_in": "r²SCAN+rVV10", "starting_structure": "a calculated one from the Materials Project"}, "ground_state": {"method": "r²SCAN+rVV10", "program": "our DFT code", "energy_above_hull_meV_per_atom": 0, "magnetic_order": "none"}, "notes_on_the_results": {"notes": ["Aligned by the mean electrostatic potential, HSE06's valence-band top lies 0.15 eV below r²SCAN+rVV10's, and its conduction-band bottom 0.16 eV above r²SCAN+rVV10's, whose gap is 1.11 eV with the supercell's settings. These values leave out spin–orbit coupling, which narrows the ground state's gap by 0.52 eV. Unless it is said below, a deep level stays put while those edges move, so its depth changes by that edge's shift.", "The level (+1/−1) takes more than one electron at once (negative U), and there the charge 0 lies 0.24 eV higher with its hole self-trapped (and its self-interaction taken out).", "At a charge of +1, it has 1 Bi at 1.86 Å. At a charge of −1, it has 4 Ca at 2.40 Å.", "These further numbers aren't settled. The distortion that traps the hole costs 0.71 eV, so that its light would peak at 0.67 eV.", "With the Fermi level at the valence-band top, the formation energy is 1.93 eV at a charge of 0. By these runs that charge is never stable."]}, "run_times": {"this_property": ["Our DFT code, r²SCAN single point, 2 runs (7 atoms): 5 s (75 k-points) and 6 s (243 k-points) on 4 vCPUs (AMD EPYC).", "Our DFT code, r²SCAN single point with band energies, 4 runs (7 atoms): from 5 s (75 k-points, bands at 12 k-points) to 8 s (75 k-points, bands at 39 k-points) on 4 vCPUs (AMD EPYC), summing to 25 s.", "Our DFT code, HSE06 single point with band energies (7 atoms, 147 k-points, bands at 3 k-points): 61 s on 16 vCPUs (AMD EPYC).", "Our DFT code, r²SCAN DFPT Γ-point phonons, permittivity and Born charges with their ground state (7 atoms, 147 k-points, 1,176-point k-mesh for the density and further k-points of its own for the field's response): 82 s on 16 vCPUs (AMD EPYC).", "Our DFT code, r²SCAN DFPT Γ-point phonons with their ground state (7 atoms, 512 k-points): 41 s on 16 vCPUs (AMD EPYC).", "pydefect, finite-size charge corrections, 14 runs: 2 to 4 s each on 4 vCPUs, summing to 35 s.", "Its runs, timed or not, include those on the perfect crystal, and any on an element, but not those behind its hull of competing phases."]}}